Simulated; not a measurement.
{"material": "CuPd(110) on CoSi(001) (FeSi structure)", "family": "metal films on ceramics with which they would react", "design": {"metal": "CuPd(110)", "substrate": "CoSi(001)"}, "interface": "CuPd(110) on CoSi(001) (FeSi structure)", "metal_structure": "caesium chloride", "model": "A clean film on a clean face, at 0 K. It is strained to a common cell with at least six of its atoms to a layer, and never to a smaller one or a multiple of that, even where the two lattices match, so it usually meets the face at many different sites. The work of adhesion is the work to part them, or twice the metal's surface energy if that is less. The contact angle follows from it by the Young–Dupré equation.", "method": "r²SCAN+rVV10 with PAW at 450 eV, in the DFT code. The learned potential PET-MAD searched for the face's reconstruction and the film's placing, and DFT relaxed the lowest that it found, with the ceramic's lower half held and the film's outer layers rigid. There is no dipole correction. Each material's crystal and surface energy, and an insulator's band edges, were calculated once beforehand, and aren't among this design's timed runs.", "check_against_measurements": {"summary": "This method failed its check. On 45 pairs that would react, changes in the work of adhesion were 1.3 J/m² from those of liquid drops, mostly read at second hand, where 0.45 was allowed and predicting none gives 0.94. Under half of the large changes had the right sign. The drops' works were divided by 0.78, for temperature. A real drop lies on the products of its reaction, while this film lies on the unreacted crystal. The angle was not scored, and the height and any barrier are unchecked.", "properties": {}}, "warnings": ["The film is perfectly ordered, and none of its elements is let gather at a face. Its contact angle is only formal."], "work_of_adhesion_J_per_m2": 3.67, "work_to_part_J_per_m2": 3.67, "work_to_part_before_sides_relax_J_per_m2": 3.93, "work_to_part_by_PET_MAD_J_per_m2": 3.13, "given_back_as_sides_relax_J_per_m2": {"film": 0.23, "ceramic": 0.03}, "contact_angle_degrees": 28, "metal_surface_energy_J_per_m2": 1.95, "ceramic_surface_energy_mean_of_both_faces_J_per_m2": 2.4, "first_layer_above_highest_ceramic_atom_angstrom": 1.82, "first_layer_to_nearest_ceramic_atom": {"Cu–Co": {"least_angstrom": 2.39, "mean_angstrom": 2.52, "film_atoms": 3, "film_atoms_near_the_least": 3, "near_means_within_angstrom": 0.35}, "Cu–Si": {"least_angstrom": 2.33, "mean_angstrom": 2.47, "film_atoms": 3, "film_atoms_near_the_least": 3, "near_means_within_angstrom": 0.35}, "Pd–Co": {"least_angstrom": 2.49, "mean_angstrom": 2.61, "film_atoms": 3, "film_atoms_near_the_least": 3, "near_means_within_angstrom": 0.35}, "Pd–Si": {"least_angstrom": 2.31, "mean_angstrom": 2.42, "film_atoms": 3, "film_atoms_near_the_least": 3, "near_means_within_angstrom": 0.35}}, "in_the_top_angstrom_of_a_cell_of_the_bare_face": "2 Si and 2 Co", "area_angstrom2": 38.3, "film_principal_strains": [0.0432, -0.0165], "angle_as_laid_between_film_shortest_in_plane_bond_and_face_shortest_repeat_degrees": 33.7, "k_mesh": [6, 3, 1], "crystals": ["CoSi is indexed in P213, with a = 4.376 Å, as DFT relaxed it. It started from the Crystallography Open Database's entry 1010036, which PET-MAD relaxed first.", "CuPd is indexed in Pm-3m, with a = 2.966 Å, as DFT relaxed it. It started from the Crystallography Open Database's entry 9008813, which PET-MAD relaxed first."], "structure_relaxed_by_PET_MAD": {"cell_angstrom": [[4.376, 0.0, 0.0], [0.0, 8.751, 0.0], [0.0, 0.0, 26.573]], "elements": ["Co", "Co", "Si", "Si", "Si", "Si", "Co", "Co", "Co", "Co", "Si", "Si", "Si", "Si", "Co", "Co", "Co", "Co", "Si", "Si", "Si", "Si", "Co", "Co", "Co", "Co", "Si", "Si", "Si", "Si", "Co", "Co", "Pd", "Pd", "Pd", "Cu", "Cu", "Cu", "Pd", "Pd", "Pd", "Cu", "Cu", "Cu", "Pd", "Pd", "Pd", "Cu", "Cu", "Cu", "Pd", "Pd", "Pd", "Cu", "Cu", "Cu"], "positions_angstrom": [[3.882, 2.608, 5.547], [3.882, 6.984, 5.547], [1.685, 1.8, 5.5], [1.685, 6.176, 5.5], [3.946, 0.416, 6.126], [3.946, 4.792, 6.126], [1.721, 3.952, 6.346], [1.721, 8.328, 6.346], [2.627, 1.715, 7.622], [2.627, 6.091, 7.622], [0.401, 2.591, 7.635], [0.401, 6.967, 7.635], [2.598, 3.966, 8.458], [2.598, 8.342, 8.458], [0.456, 0.456, 8.503], [0.456, 4.831, 8.503], [3.91, 2.643, 9.764], [3.914, 7.028, 9.765], [1.776, 1.759, 9.854], [1.77, 6.148, 9.832], [3.987, 0.399, 10.664], [3.966, 4.773, 10.64], [1.728, 3.886, 10.681], [1.755, 8.268, 10.694], [2.673, 1.75, 11.97], [2.648, 6.11, 11.919], [0.415, 2.606, 12.148], [0.439, 6.965, 12.131], [2.603, 3.988, 12.844], [2.702, 8.34, 12.859], [0.532, 0.429, 12.769], [0.447, 4.794, 12.753], [3.755, 6.762, 14.428], [3.543, 9.74, 14.789], [3.699, 12.552, 14.88], [1.454, 8.193, 14.847], [1.441, 11.14, 14.406], [1.615, 14.094, 14.79], [1.233, 6.763, 16.894], [1.234, 9.742, 16.823], [1.279, 12.588, 16.845], [3.423, 8.188, 16.809], [3.409, 11.133, 16.941], [3.424, 14.135, 16.833], [3.614, 6.776, 18.976], [3.614, 9.693, 18.976], [3.614, 12.61, 18.976], [1.426, 8.234, 18.976], [1.426, 11.151, 18.976], [1.426, 14.068, 18.976], [1.426, 6.776, 21.073], [1.426, 9.693, 21.073], [1.426, 12.61, 21.073], [3.614, 8.234, 21.073], [3.614, 11.151, 21.073], [3.614, 14.068, 21.073]]}, "structure_relaxed_by_DFT": {"cell_angstrom": [[4.376, 0.0, 0.0], [0.0, 8.751, 0.0], [0.0, 0.0, 26.573]], "elements": ["Co", "Co", "Si", "Si", "Si", "Si", "Co", "Co", "Co", "Co", "Si", "Si", "Si", "Si", "Co", "Co", "Co", "Co", "Si", "Si", "Si", "Si", "Co", "Co", "Co", "Co", "Si", "Si", "Si", "Si", "Co", "Co", "Pd", "Pd", "Pd", "Cu", "Cu", "Cu", "Pd", "Pd", "Pd", "Cu", "Cu", "Cu", "Pd", "Pd", "Pd", "Cu", "Cu", "Cu", "Pd", "Pd", "Pd", "Cu", "Cu", "Cu"], "positions_angstrom": [[3.882, 2.608, 5.547], [3.882, 6.984, 5.547], [1.685, 1.8, 5.5], [1.685, 6.176, 5.5], [3.946, 0.416, 6.126], [3.946, 4.792, 6.126], [1.721, 3.952, 6.346], [1.721, 8.328, 6.346], [2.627, 1.715, 7.622], [2.627, 6.091, 7.622], [0.401, 2.591, 7.635], [0.401, 6.967, 7.635], [2.598, 3.966, 8.458], [2.598, 8.342, 8.458], [0.456, 0.456, 8.503], [0.456, 4.831, 8.503], [3.917, 2.639, 9.783], [3.921, 7.027, 9.785], [1.778, 1.764, 9.854], [1.772, 6.151, 9.834], [3.99, 0.401, 10.664], [3.962, 4.775, 10.639], [1.733, 3.896, 10.676], [1.77, 8.281, 10.694], [2.679, 1.765, 11.975], [2.652, 6.117, 11.929], [0.418, 2.606, 12.126], [0.444, 6.966, 12.102], [2.616, 3.984, 12.818], [2.724, 8.349, 12.842], [0.56, 0.432, 12.761], [0.464, 4.8, 12.748], [3.787, 6.76, 14.395], [3.544, 9.739, 14.746], [3.707, 12.57, 14.846], [1.484, 8.177, 14.812], [1.436, 11.136, 14.412], [1.64, 14.121, 14.75], [1.232, 6.76, 16.836], [1.254, 9.729, 16.764], [1.305, 12.588, 16.774], [3.436, 8.183, 16.75], [3.436, 11.129, 16.88], [3.433, 14.14, 16.779], [3.577, 6.773, 18.894], [3.577, 9.69, 18.894], [3.577, 12.607, 18.894], [1.39, 8.232, 18.894], [1.39, 11.149, 18.894], [1.39, 14.066, 18.894], [1.39, 6.773, 20.991], [1.39, 9.69, 20.991], [1.39, 12.607, 20.991], [3.577, 8.232, 20.991], [3.577, 11.149, 20.991], [3.577, 14.066, 20.991]]}, "notes_on_the_results": {"warnings": ["By PET-MAD's energies of known phases, these two would react, by 0.06 eV an atom. This is their contact before any new phase has grown."]}, "run_times": ["search of a film's placings with PET-MAD (56 atoms): 33 s on 16 vCPUs (AMD EPYC).", "r²SCAN+rVV10 relaxation of a slab, 5 runs (24 to 56 atoms): 59 to 148 s each on 16 vCPUs (AMD EPYC, Intel Xeon)."]}